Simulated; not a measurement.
{"property": "core-level binding energies and their shifts (XPS)", "surface": "bare RuAl(110)", "species": "CF2 (difluorocarbene), after a reaction on the surface. It is split into CF (bonded to the surface's Ru) and F (bonded to the surface's Al). Within the adsorbate 1 C–F bond opened.", "structure_from": "r²SCAN+rVV10 in our DFT code relaxed it, after a search with a learned potential. That search was for the whole adsorbate and met this product on the way, so other products may lie lower, and the barrier to it wasn't calculated. In that functional it lies at -4.70 eV from the clean slab and the free adsorbate.", "series": ["Core levels of the products of the adsorption of CFx on bare RuAl(110), changing the number of F", "Core levels of the products of the adsorption of CF2 on bare silicides and aluminides, changing the compound"], "slab": "The slab was cut from the bulk crystal, with 4 atomic layers. The lowest 2 are held at the bulk's places. Here its cell has 32 Ru, 32 Al, C and 2 F in all, on 1.00 nm², which makes 1.00 of the added species per nm².", "definition": "A binding energy is the energy that takes one electron out of that atom's core shell, with the other electrons relaxed and the nuclei held, as in the main line of an X-ray photoelectron spectrum (XPS). It counts from the Fermi level. For a shift from a gas, the clean face's work function is added. A shift is this line less the other, so that a positive one is a higher binding energy. Its initial-state part is the change in the depth of the shell's Kohn–Sham level without a hole, and its final-state part is the rest, which is negative where the hole is better screened. Satellites, multiplets and vibrations are left out.", "method": "Plane-wave PAW DFT in VASP 6.6.1, in r²SCAN, RPBE and PBEsol, all on that one structure, with a cutoff of 450 eV, real-space projectors, Gaussian smearing of 0.15 eV, a Γ-centred 3×3 mesh, and the Coulomb kernel cut off across the vacuum. The PAW files are Ru, Al_GW, C and F. Each energy is the difference of two self-consistent total energies, with and without the hole (ΔSCF). The hole is spherical and has no spin, and the rest of the core is frozen. The runs have no spin. The electron goes to the Fermi level. Our own classical correction, for a charge and its mirror image with the calculated dipole, takes out the repulsion of the hole's periodic images. Charges are Bader's, from critic2, and count the hole's own. They're only a rough guide to a shift, since a hole makes its atom's basin swell, and the border between two atoms of one element moves easily. So a species' gain of Bader electrons overstates what the hole draws from the slab, most of all where its atom is bonded to the surface. A bond here is a distance within about 0.4 Å of the sum of two covalent radii.", "scale": "The calculation gives only differences, so each functional is made to match one measured line of each element, which no shift depends on: F 1s at 694.31 eV in HF gas (as given by Beach, 1985); C 1s at 290.84 eV in CH4 gas (as given by Wang and Chong, 2025); Ru 3d5/2 at 280 eV from the Fermi level in ruthenium (as given by the X-Ray Data Booklet); Al 2p3/2 at 72.7 eV from the Fermi level in aluminium (as given by Preobrajenski et al., 2021).", "known_errors": "Our lab check was on faces of metals, clean and with atoms or small molecules. r²SCAN missed 19 measured shifts of the substrate's own top atoms by 0.07 eV on average, or 20% of their mean size (RPBE by 0.06 eV and PBEsol by 0.06 eV), and by 0.1 at most, and had the right sign in 15 of the 15 of 0.2 eV or more. It missed 34 binding energies by 0.20 eV on average, or 0.05% (RPBE by 0.26 eV and PBEsol by 0.27 eV), and by 0.7 at most. In a change of those from one species or surface to another it missed by 0.29 eV, or 23% of the changes' mean size. That met our own marks. It had no case like this one, with such a species on this sort of substrate, so these values' errors may be larger. The scale of Ru and Al is set in a metallic crystal, and carries over to other materials less well. On such scales r²SCAN's binding energies of gases were off from measurements by -0.1 to +0.1 eV for Sn, -1.2 to -0.3 eV for Ti, -1.1 to -0.3 eV for Cr, +0.3 to +0.4 eV for Fe and +0.2 to +0.9 eV for Co (at most 0.3%), and no other element was tested. A distance between such a line and another element's has that error too, and shifts between like compounds should be surer. On the molecules by which we chose the PAW files, r²SCAN's shifts differed on average from those of all-electron PySCF, whose whole core relaxes, by 0.03 eV for F (3%; 8 molecules; 0.01 eV in the final-state part alone), 0.05 eV for C (1%; 10 molecules; 0.03 eV in the final-state part alone), 0.34 eV for Ru (5%; 3 molecules; 0.07 eV in the final-state part alone) and 0.15 eV for Al (6%; 6 molecules; 0.09 eV in the final-state part alone). In tests on Al, Cu or Ru, a line moved by 0.02 eV on average and 0.07 at most with the holes twice as far apart, at the same coverage (6 holes, in PBEsol); by 0.01 eV on average and 0.02 at most with a finer k-mesh (6 holes, in PBEsol); by 0.04 eV on average and 0.14 at most with a cutoff of 600 eV and exact projectors (6 holes, in r²SCAN). At the top of a tall species the holes' distance moved one by 0.11 eV. No thicker slab of a metal was tested. No shift of a surface species from a free molecule was checked against measurements, and such a one also has the error of the face's vacuum level. The lines are for this coverage, and include the field of the species in the other cells. In three PBEsol tests outside metals, a quarter of the coverage moved a line by 0.14 to 0.37 eV, or 14 to 27% of the species' change to the vacuum level. A line also depends on its structure: bonds 0.02 Å shorter moved one molecule's Hf 4f by 0.22 eV.", "substrate": {"about": "Its own lines are of a hole in a supercell of 128 atoms of the bulk crystal, at the slab's calculated lattice. The scales' crystals have lattices of their own, so even a pure metal's line can differ a little from the one that sets its scale.", "binding_energy_eV": {"Ru 3d5/2": {"r²SCAN": 278.67, "RPBE": 278.71, "PBEsol": 278.68}, "Al 2p3/2": {"r²SCAN": 71.62, "RPBE": 71.71, "PBEsol": 71.67}}, "clean_face's_work_function_eV": {"r²SCAN": 4.75, "RPBE": 4.58, "PBEsol": 4.8}, "work_function_with_the_species_in_r²SCAN_eV": 5.05}, "lines": [{"line": "F 1s", "atom": "F1", "which_is": "F, bonded to Al of the surface", "atoms_like_it_with_itself": 1, "bond_lengths_ang": {"surface Al": [1.76]}, "height_over_the_clean_face's_outermost_heavy_atom_ang": 1.5, "binding_energy_eV": {"r²SCAN": 684.19, "RPBE": 684.14, "PBEsol": 684.24}, "shifts": [{"from": "free CF2's F bonded to C", "eV": {"r²SCAN": -6.55, "RPBE": -6.63, "PBEsol": -6.49}, "initial-state_part_in_r²SCAN_eV": -2.48, "final-state_part_in_r²SCAN_eV": -4.07}], "in_r²SCAN": {"bader_charge_without_and_with_the_hole_e": [-0.83, -0.1], "species'_gain_of_bader_electrons_with_the_hole": 0.35, "correction_for_the_hole's_images_already_included_eV": -0.01}}, {"line": "C 1s", "atom": "C2", "which_is": "C in CF, bonded to F, and to 2 Ru of the surface", "atoms_like_it_with_itself": 1, "bond_lengths_ang": {"F": [1.33], "surface Ru": [1.93, 1.93]}, "height_over_the_clean_face's_outermost_heavy_atom_ang": 1.2, "binding_energy_eV": {"r²SCAN": 285.46, "RPBE": 285.46, "PBEsol": 285.66}, "shifts": [{"from": "free CF2's C bonded to 2 F", "eV": {"r²SCAN": -7.99, "RPBE": -7.83, "PBEsol": -7.66}, "initial-state_part_in_r²SCAN_eV": -1.89, "final-state_part_in_r²SCAN_eV": -6.1}], "in_r²SCAN": {"bader_charge_without_and_with_the_hole_e": [-0.03, -0.48], "species'_gain_of_bader_electrons_with_the_hole": 1.17, "correction_for_the_hole's_images_already_included_eV": 0.0}}, {"line": "F 1s", "atom": "F3", "which_is": "F in CF, bonded to C", "atoms_like_it_with_itself": 1, "bond_lengths_ang": {"C": [1.33]}, "height_over_the_clean_face's_outermost_heavy_atom_ang": 2.6, "binding_energy_eV": {"r²SCAN": 685.89, "RPBE": 685.9, "PBEsol": 685.95}, "shifts": [{"from": "free CF2's F bonded to C", "eV": {"r²SCAN": -4.85, "RPBE": -4.87, "PBEsol": -4.78}, "initial-state_part_in_r²SCAN_eV": -0.87, "final-state_part_in_r²SCAN_eV": -3.98}], "in_r²SCAN": {"bader_charge_without_and_with_the_hole_e": [-0.64, 0.0], "species'_gain_of_bader_electrons_with_the_hole": 0.81, "correction_for_the_hole's_images_already_included_eV": -0.03}}, {"line": "Ru 3d5/2", "atom": "Ru4", "which_is": "surface Ru bonded to 6 Al and 4 Ru, and to C of the species", "atoms_like_it_with_itself": 2, "bond_lengths_ang": {"Al": [2.56, 2.59, 2.61, 2.63, 2.65, 2.68], "Ru": [2.83, 2.97, 3.03, 3.06], "species C": [1.93]}, "height_over_the_clean_face's_outermost_heavy_atom_ang": 0.1, "binding_energy_eV": {"r²SCAN": 279.13, "RPBE": 279.13, "PBEsol": 279.09}, "shifts": [{"from": "the substrate's own line", "eV": {"r²SCAN": 0.46, "RPBE": 0.42, "PBEsol": 0.41}, "initial-state_part_in_r²SCAN_eV": 0.44, "final-state_part_in_r²SCAN_eV": 0.02}], "in_r²SCAN": {"bader_charge_without_and_with_the_hole_e": [-1.28, -1.25], "correction_for_the_hole's_images_already_included_eV": 0.0}}, {"line": "Al 2p3/2", "atom": "Al5", "which_is": "surface Al bonded to 6 Ru and 3 Al, and to F of the species", "atoms_like_it_with_itself": 1, "bond_lengths_ang": {"Ru": [2.55, 2.56, 2.56, 2.56, 2.69, 2.7], "Al": [2.92, 2.96, 2.96], "species F": [1.76]}, "height_over_the_clean_face's_outermost_heavy_atom_ang": 0.0, "binding_energy_eV": {"r²SCAN": 72.74, "RPBE": 72.77, "PBEsol": 72.71}, "shifts": [{"from": "the substrate's own line", "eV": {"r²SCAN": 1.13, "RPBE": 1.07, "PBEsol": 1.04}, "initial-state_part_in_r²SCAN_eV": 0.99, "final-state_part_in_r²SCAN_eV": 0.14}], "in_r²SCAN": {"bader_charge_without_and_with_the_hole_e": [2.1, 1.01], "correction_for_the_hole's_images_already_included_eV": 0.0}}], "agreement_of_the_functionals": {"shifts_whose_sign_they_agree_on": 5, "shifts_whose_sign_they_disagree_on": 0, "their_mean_span": "0.14 eV, or 3% of the shifts' mean size"}, "clean_face's_top_atoms'_binding_energies_in_r²SCAN_eV": ["Ru bonded to 6 Al and 4 Ru, 0.0 Å deep: 278.53", "Al bonded to 6 Ru and 4 Al, 0.0 Å deep: 71.71", "Al bonded to 8 Ru and 6 Al, 2.1 Å deep: 71.68", "Ru bonded to 8 Al and 6 Ru, 2.1 Å deep: 278.81"], "structure": {"about": "In Å, with z along the outward normal. The atoms with lines are numbered, and the rest of the species and the slab's nearest atoms follow.", "cell_ang": [[11.907, 0.0, 0.0], [-5.954, 8.42, 0.0], [0.0, 0.0, 19.0]], "atoms": ["F1 0.00 0.00 0.00", "C2 -0.02 3.04 -0.26", "F3 -0.02 3.07 1.07", "Ru4 1.51 3.02 -1.44", "Al5 -0.02 0.97 -1.47", "Ru -1.55 3.01 -1.44", "Ru 1.40 -1.33 -1.51", "Al -0.02 5.13 -1.53", "Ru -1.43 -1.33 -1.51", "Ru -1.49 0.85 -3.56", "Ru 1.45 0.85 -3.56", "Al 2.98 5.14 -1.52", "Al 2.94 0.81 -1.51", "Al -0.02 2.96 -3.61", "Al 2.99 2.95 -3.67", "Ru 4.34 2.94 -1.52", "Al -2.97 0.80 -1.51", "Ru 1.46 5.06 -3.60", "Al -0.02 -1.28 -3.62"]}, "run_times": ["the ground state of a slab in VASP, in PBEsol and then RPBE and then r²SCAN (67 atoms): 1,502 s on 16 vCPUs (Intel Xeon).", "a core hole of a slab in VASP, in PBEsol and then RPBE and then r²SCAN, 5 runs (67 atoms): 622 to 1,059 s each on 16 vCPUs (AMD EPYC, Intel Xeon)."]}